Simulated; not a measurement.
{"formula": "Sc6NiPt5", "space_group": "Cmmm", "property": "optical response and colour of a metal", "method": {"name": "r²SCAN", "program": "dft", "known_error": "In our tests on 21 metals, its reflectance near 633 nm missed the measured one by 4 percentage points in the median, but by 19 to 28 in copper, TiN and AuAl₂, and in an earlier test by 38 in VN."}, "notes": ["The spectrum is that of independent particles, without local fields or spin–orbit coupling. The free electrons' damping isn't calculated, but taken as 0.1 eV. The transitions between bands are smeared by 0.1 eV, and their lifetimes, which would smooth peaks and dips, are left out.", "A reflectance is a flat surface's at normal incidence, and the colour is that of its mirror reflection in daylight. They and ε are means over polarisations. The film is free-standing and has that mean ε, and the sunlight is AM1.5G. The sphere is far smaller than the wavelength, and a value for a range is a mean over photon energy. The dip is the lowest clear local minimum from 390 to 750 nm, and its place is only rough.", "The lowest plasmon is taken as the first energy at which ε₁ rises through zero with an ε₂ under 2, or under 5 if that zero is sharp. The strongest peak of energy loss can lie far higher. Over 8 eV ε₁ often grazes zero, so the plasmon can be many eV wide, and another zero could have counted. Its energy hasn't been tested against measurement."], "values": {"unscreened_plasma_energy_of_free_electrons_eV": 6.26, "least_unscreened_plasma_energy_over_polarisations_eV": 6.18, "polarisation_of_plasmon_and_onset": "none, as they are those of the mean ε", "lowest_plasmon_eV": 12.31, "interband_onset_eV": null, "reflectance_percent": {"450 nm": 22, "550 nm": 49, "633 nm": 59, "650 nm": 60}, "permittivity_at_633_nm": {"ε1": -5.9, "ε2": 7.9}, "dip_in_reflectance": {"wavelength_nm": 430, "reflectance_percent": 21}, "interband_ε2": {"0.5 eV": 28, "0.75 eV": 10, "1 eV": 13, "1.25 eV": 8.1, "1.5 eV": 6.5, "2 eV": 7.2, "3 eV": 4.2, "5 eV": 18}, "plasmonic_quality_−ε1/ε2_at_633_nm": 0.74, "colour_CIELAB": {"L*": 75, "a*": 0, "b*": 32, "C*": 32}, "sunlight_absorbed_by_an_opaque_piece_percent": 36, "daylight_through_a_10_nm_film_percent": 52, "width_of_hyperbolic_range_eV": 0.0, "absorption_of_a_small_sphere_in_water_um2_per_um3": {"400 to 700 nm": 30, "700 to 1350 nm": 6.3}, "mean_interband_ε2_from_800_to_2500_nm": 11}, "structure": {"cell": {"a": 4.613, "b": 13.868, "c": 6.531}, "sites": [["Sc", "4k", 0, 0, 0.2478], ["Sc", "8n", 0, 0.3353, 0.2479], ["Ni", "2b", 0.5, 0, 0], ["Pt", "2c", 0.5, 0, 0.5], ["Pt", "4i", 0, 0.1615, 0], ["Pt", "4j", 0, 0.1712, 0.5]], "relaxed_in": "r²SCAN", "starting_structure": "a calculated one from the Alexandria database"}, "ground_state": {"method": "r²SCAN", "program": "dft", "energy_above_hull_meV_per_atom": 9, "magnetic_order": "none"}, "notes_on_the_results": {"notes": ["The free electrons' plasma energy is 6.26 eV (6.4 along a, 6.2 along b and 6.2 along c). The mean ε₁ first rises through zero at 2.58 eV, but with an ε₂ of 4.5 that is too damped to count as a plasmon. With such a loss a zero counts only if its width is under a fifth of its energy, and this one's width is 0.85 eV. The lowest zero that is sharp, or has little loss, is the plasmon at 12.31 eV.", "Up to 8 eV, the mean ε₂ of the transitions between bands has a local peak of 18 at 5.0 eV. It is already over 1 at 0.3 eV, the lowest energy that is looked at, so no onset is given. A clear window, in which it stays under 1 just above the plasmon, is looked for only where the plasmon lies under 5 eV.", "Between 0.5 and 5 eV, a small sphere of it in water absorbs with its most prominent peak at 2.42 eV, where its cross-section for each volume is 45 μm² per μm³ and ε is −2.1 + 5.2i for the polarisation that absorbs most. The sphere's plasmon needs ε₁ near −3.5 and a small ε₂.", "From 2.56 eV to 2.61 eV, ε₁ is negative for one polarisation and positive for another. But to count as hyperbolic it has to be larger in size than ε₂ in both, and no such range is 0.05 eV wide. Within that stretch it comes nearest at 2.59 eV, where ε is 0.33 + 4.5i along a, 0.32 + 4.7i along b and −0.30 + 4.3i along c."]}, "run_times": {"this_property": ["r²SCAN single point with independent-particle optics (12 atoms, 320 k-points, 80-point k-mesh for the optics, 213 bands, k·p interpolation between the k-points): 2.8 min on 4 vCPUs (AMD EPYC)."]}}